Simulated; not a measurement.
{"formula": "FrPu2Cl7", "space_group": "Cmmm", "property": "magnetic ground state among collinear orders", "method": {"name": "r²SCAN+U (U = 1 eV on Pu)", "program": "dft", "known_error": "Our tests don't give its error for the magnetic order of a compound of Np or Pu, and it can choose the wrong order, or give one to a crystal that really has none."}, "notes": ["The moments are spins alone, and a site's is that within a sphere whose radius is about 0.4 of its atom's shortest bond.", "The values with spin–orbit coupling rest on a further run, with no atom moved and the spins started along c. All the others leave it out. A small change in an actinide's spin doesn't show that the coupling matters little.", "Nearly all the compounds of Fr from which the hull is built are copies of like elements' compounds, so a missing competing phase is likelier than usual.", "The moments on plutonium are the spins alone, without the orbital moment, which opposes the spin and is usually as large or larger. The real moments on plutonium, and their order, may be quite different, or they may vanish. With five 5f electrons plutonium's real moment is about 1 μB at most, and with six it is zero, so a larger spin here doesn't mean a larger real moment.", "With spin–orbit coupling a gap in r²SCAN+U is usually too narrow, so it needn't be nearer the real one than the gap without."], "caution": "Some of these results are doubtful; see the notes after them.", "structure": {"cell": {"a": 8.706, "b": 14.205, "c": 5.465}, "sites": [["Fr", "2a", 0, 0, 0], ["Pu", "4j", 0, 0.305, 0.5], ["Cl", "2c", 0.5, 0, 0.5], ["Cl", "4i", 0, 0.293, 0], ["Cl", "8q", 0.1876, 0.1415, 0.5]], "relaxed_in": "r²SCAN+U (U = 1 eV on Pu)", "starting_structure": "a guess, made by putting other elements into another crystal's structure, with its cell estimated from like compounds, by learned potentials and a fit to DFT's volumes"}, "values": {"magnetic_order": "antiferromagnetic", "kind_of_order_is_decided_in_this_method": true, "net_moment_μB_per_formula_unit": 0.0, "site_moments_μB": {"Pu": [4.72, -4.72]}, "with_spin_orbit": {"sizes_of_spin_moments_μB": {"Pu": 4.55}}, "without_it_on_the_same_k_points": {"sizes_of_spin_moments_μB": {"Pu": 4.72}}, "list_of_orders": [{"order": "the ground state's order (spins opposed in half of the Pu–Pu pairs at 4.62 Å, all at 5.46 Å and none at 5.54 Å)", "energy_meV_per_magnetic_atom": -3.5}, {"order": "spins opposed in none of the Pu–Pu pairs at 4.62 Å, all at 5.46 Å and none at 5.54 Å", "energy_meV_per_magnetic_atom": -3.5}, {"order": "spins opposed in all of the Pu–Pu pairs at 4.62 Å, all at 5.46 Å and none at 5.54 Å", "energy_meV_per_magnetic_atom": -3.4}, {"order": "spins opposed in half of the Pu–Pu pairs at 4.62 Å, all at 5.46 Å and all at 5.54 Å", "energy_meV_per_magnetic_atom": -2.8}, {"order": "parallel spins", "energy_meV_per_magnetic_atom": 0}]}, "ground_state": {"method": "r²SCAN+U", "program": "dft", "energy_above_hull_meV_per_atom": 3}, "notes_on_the_results": {"notes": ["By their coarse meshes of k-points, the list's energies can be several meV off.", "Spins are opposed in half of the Pu–Pu pairs at 4.62 Å and in all at 5.46 Å. The spins form (111) layers 1.7 to 2.7 Å apart, two up and two down. The pairs that Cl bridges at over 140° are Pu–Cl–Pu at 5.46 Å (173°), all opposed; and Pu–Cl–Pu at 5.54 Å (180°), all parallel.", "This is the lowest state found from 12 collinear starts. The list's distances and energies, per Pu, are from rougher runs with fewer k-points, on the structure relaxed from parallel spins. With the full k-points, and relaxed only where that promised a gain, this state lies 3.5 meV per Pu below parallel spins. Relaxing this order promised next to no gain, so its structure is the one to which the parallel start relaxed. The list leaves out further states, from −2.8 up.", "The electrons with a U may settle in several states, and this is the lowest that a search found in this cell. A run that starts from free atoms' orbitals, with high parallel spins, ends instead in another insulating state. Before DFT's relaxation, which may have begun from a structure that a learned potential had relaxed, that lies 25 meV per atom above the lowest state that a search of the orbitals finds."]}}